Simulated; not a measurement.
{"formula": "MgCdO2", "space_group": "Cm", "property": "point defect", "of": {"defect": "interstitial O"}, "method": {"name": "HSE06 supercell at one k-point, with the atoms held where r²SCAN left them after a search in PBEsol, and corrected for its size", "program": "VASP 6.6.1, with our DFT code for the band gap and the permittivities, and pydefect 0.10.1 for the correction"}, "notes": ["Charges from +2 to −2 were calculated, in a supercell of 72 atoms whose images lie 10.1 Å apart. There, at one mean-value k-point, away from Γ, VASP relaxed 17 defect structures with PBEsol, and then, with r²SCAN, the best at each charge that the defect held. A relaxation stops, often at its first step in the second functional, once it is predicted to gain under 4 meV more in the first or 8 meV in the second, and that gain is counted. One that runs out of steps may have up to 50 meV left. The size correction (after Kumagai and Oba) uses a static permittivity of 7.3 to 8.1 by axis.", "Only its likeliest places were calculated, so a lower one may have been missed.", "The remaining notes are on the crystal's structure and ground state.", "The gap of an oxide of Zn, Cd, In or tetravalent Sn in r²SCAN is often half the real one."], "caution": "Some of these results are doubtful; see the notes after them.", "values": {"stable_charges": null, "transition_levels": null}, "structure": {"cell": {"a": 11.229, "b": 3.363, "c": 5.952, "beta": 99.67}, "sites": [["Mg", "2a", 0, 0, 0], ["Mg", "2a", 0.2581, 0, 0.7583], ["Cd", "2a", 0.5074, 0, 0.5137], ["Cd", "2a", 0.7488, 0, 0.2342], ["O", "2a", 0.0811, 0, 0.7308], ["O", "2a", 0.3088, 0, 0.4593], ["O", "2a", 0.549, 0, 0.1668], ["O", "2a", 0.8222, 0, 0.9148]], "relaxed_in": "r²SCAN", "starting_structure": "a calculated one from the Alexandria database"}, "ground_state": {"method": "r²SCAN", "program": "our DFT code", "energy_above_hull_meV_per_atom": 121, "magnetic_order": "none"}, "notes_on_the_results": {"notes": ["VASP then ran HSE06 on four of the defect's structures and on the perfect cell, with the atoms held. Those are the states that were stable in r²SCAN or might become so, and the hybrid hasn't tested any other charge. The valence-band top is the perfect cell's highest level, moved by r²SCAN's step from its k-point to the true top, and the gap of 2.4 eV is HSE06's by our DFT code.", "Its levels in HSE06 aren't settled, since not every run finished soundly.", "Counting from the valence-band top, the study from r²SCAN's energies, in the same gap, has (+1/0) at 0.71 eV.", "These further numbers aren't settled. By HSE06's own states, at +1, 0 and −1, (+1/0) lies 0.72 eV above the valence-band top.", "The remaining notes are on the crystal's structure and ground state.", "Another structure of this formula, one from OQMD in space group R-3m, lies 62 meV per atom below the crystal."], "on_the_method": {"known_error": "This sort of defect wasn't checked systematically, but donors' levels deeper than 0.1 eV were 0.3 eV from measured ones on average, and anion vacancies' 0.5 eV."}}, "run_times": {"this_property": ["Our DFT code, r²SCAN single point (8 atoms, 80 k-points): 5 s on 4 vCPUs (AMD EPYC).", "Our DFT code, HSE06 single point (8 atoms, 128 k-points): 41 s on 16 vCPUs (AMD EPYC).", "Our DFT code, r²SCAN single point with band energies (8 atoms, 225 k-points, bands at 4 k-points): 7 s on 4 vCPUs (AMD EPYC).", "Our DFT code, r²SCAN DFPT Γ-point phonons, permittivity and Born charges with their ground state (8 atoms, 216 k-points, further k-points of its own for the field's response): 83 s on 16 vCPUs (AMD EPYC).", "pydefect, finite-size charge corrections, 18 runs: 2 to 3 s each on 4 vCPUs (AMD EPYC), summing to 41 s.", "Its runs, timed or not, include those on the perfect crystal, and the semilocal search for the defect's structures."]}}